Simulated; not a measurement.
{"formula": "Ba10Bi4O3", "space_group": "I4/mmm", "property": "surface energy and work function", "of": {"face": "(1 0 1)", "termination": "half a plane of BaO, with Ba at 0.36 Å, BaO at 0.73 Å and Ba at 1.13 Å beneath it as cut"}, "method": {"name": "r²SCAN+rVV10 on a slab", "program": "dft", "known_error": "In our r²SCAN tests, work functions were 0.2 eV too low on average and up to 0.7 (37 faces of 16 crystals), and five elements' mean surface energies within 21% of measurement; compounds' are untested."}, "notes": ["The surface stress is rough: in our test on one face of a metal, it went from 0.8 to 1.9 N/m with the mesh and the thickness.", "The cut leaves half of one plane on each side, and a face that ends in a whole plane can have very different values.", "The cut breaks 13.0 Ba–Bi (3.63 to 3.85 Å) and 3.7 Ba–O (2.69 to 2.72 Å) bonds per nm², for the two new faces together.", "The slab is bare and stoichiometric. A learned potential (PET-OMat) chose its cut and starting positions, from which r²SCAN+rVV10 relaxed it, with its middle held. A reconstruction may have been missed, and no other thickness was tried.", "The values leave out spin–orbit coupling."], "caution": "Some of these results are doubtful; see the notes after them.", "structure": {"cell": {"a": 5.371, "c": 39.875}, "sites": [["Ba", "4c", 0, 0.5, 0], ["Ba", "4e", 0, 0, 0.0681], ["Ba", "4e", 0, 0, 0.2129], ["Ba", "8g", 0, 0.5, 0.137], ["Bi", "4e", 0, 0, 0.3016], ["Bi", "4e", 0, 0, 0.4321], ["O", "2a", 0, 0, 0], ["O", "4e", 0, 0, 0.1371]], "relaxed_in": "r²SCAN+rVV10", "starting_structure": "a calculated one from the Alexandria database", "slab": {"atoms": 68, "thickness_A": 10.6, "surface_cell": {"a": 5.37, "b": 40.23, "gamma": 90.0}}}, "values": {"surface_energy_J_per_m2": 0.56, "work_function_eV": 2.48, "tensile_surface_stress_averaged_over_directions_N_per_m": 0.8, "outer_atoms_move_out_from_slab_middle_A": {"Ba": 0.18, "O": -0.14}}, "ground_state": {"method": "r²SCAN+rVV10", "program": "dft", "energy_above_hull_meV_per_atom": 20, "magnetic_order": "none"}, "notes_on_the_results": {"notes": ["Those differ slightly, which adds to the error of any difference between the runs, and can by itself fail a check.", "Another cut of this face gives 0.52 J/m², as the mean of its two sides.", "Another cut of this face gives 0.54 J/m², as the mean of its two sides."]}, "run_times": {"this_property": ["The learned potential PET-OMat, first guess at the structure, which DFT may not use (17 atoms): 10 s on 4 vCPUs (AMD EPYC).", "The learned potential PET-OMat, screening and relaxations of candidate slabs, 4 runs: from 3.2 min (at most 112 atoms, 1 face) to 7.6 min (at most 112 atoms, 12 faces) on 16 vCPUs (AMD EPYC), summing to 19 min.", "r²SCAN+rVV10 relaxation in a fixed cell (17 atoms, 49 k-points, cell with vacuum, 7 steps): 2.5 min on 16 vCPUs (AMD EPYC).", "r²SCAN+rVV10 single point (17 atoms, 121 k-points, cell with vacuum): 45 s on 16 vCPUs (AMD EPYC).", "r²SCAN+rVV10 single point, 11 runs: from 28 s (17 atoms, 121 k-points, cell with vacuum) to 5.5 min (68 atoms, 22 k-points, cell with vacuum) on 16 vCPUs (AMD EPYC), summing to 25 min.", "r²SCAN+rVV10 relaxation in a fixed cell, 6 runs (cell with vacuum): from 24 s (17 atoms, 49 k-points, 5 steps) to 12 min (102 atoms, 8 k-points, 10 steps) on 16 vCPUs (AMD EPYC), summing to 23 min.", "Together these used 19 vCPU-hours.", "These runs were for 7 cuts of its faces together."]}}